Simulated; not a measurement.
{"formula": "YPdSi2", "space_group": "Pnma", "property": "surface energy and work function", "of": {"face": "(1 0 0)", "termination": "half a plane of Pd, with Y at 0.98 Å beneath it as cut"}, "method": {"name": "r²SCAN on a slab", "program": "dft", "known_error": "In our r²SCAN tests, work functions were 0.2 eV too low on average and up to 0.7 (37 faces of 16 crystals), and five elements' mean surface energies within 21% of measurement; compounds' are untested."}, "notes": ["The surface stress is rough: in our test on one face of a metal, it went from 0.8 to 1.9 N/m with the mesh and the thickness.", "The cut leaves half of one plane on each side, and a face that ends in a whole plane can have very different values.", "The cut breaks 15.3 Pd–Si (2.50 to 2.56 Å), 15.3 Y–Si (2.96 to 3.08 Å), 10.2 Y–Pd (3.35 Å) and 5.1 Pd–Pd (3.06 Å) bonds per nm², for the two new faces together.", "The slab is bare and stoichiometric. A learned potential (PET-OMat) chose its cut and starting positions, from which r²SCAN relaxed it. A reconstruction may have been missed, and no other thickness was tried."], "values": {"surface_energy_J_per_m2": 1.52, "work_function_eV": 3.6, "tensile_surface_stress_averaged_over_directions_N_per_m": -0.6, "outer_atoms_move_out_from_slab_middle_A": {"Pd": -0.35}}, "structure": {"cell": {"a": 7.206, "b": 3.913, "c": 10.024}, "sites": [["Y", "4c", 0.1372, 0.25, 0.1302], ["Pd", "4c", 0.0013, 0.25, 0.6176], ["Si", "4c", 0.1647, 0.25, 0.823], ["Si", "4c", 0.2186, 0.25, 0.4311]], "relaxed_in": "r²SCAN", "starting_structure": "a guess, made by putting other elements into another crystal's structure, and relaxing or resizing it with learned potentials", "slab": {"atoms": 32, "thickness_A": 14.4, "surface_cell": {"a": 3.91, "b": 10.02, "gamma": 90.0}}}, "ground_state": {"method": "r²SCAN", "program": "dft", "energy_above_hull_meV_per_atom": 0, "magnetic_order": "none"}, "notes_on_the_results": {"notes": ["Another cut of this face gives 1.56 J/m², as the mean of its two sides."]}, "run_times": {"this_property": ["The learned potential PET-OMat, first guess at the structure, which DFT may not use (16 atoms): 6 s on 4 vCPUs (AMD EPYC).", "The learned potential PET-OMat, screening and relaxations of candidate slabs, 3 runs (at most 112 atoms): from 49 s (1 face) to 2.8 min (13 faces) on 16 vCPUs, summing to 4.7 min.", "r²SCAN relaxation in a fixed cell, 4 runs (cell with vacuum): from 21 s (32 atoms, 40 k-points, 5 steps) to 1.8 min (32 atoms, 40 k-points, 6 steps) on 16 vCPUs, summing to 3.7 min.", "r²SCAN single point, 7 runs: from 24 s (16 atoms, 756 k-points) to 89 s (32 atoms, 84 k-points, cell with vacuum) on 16 vCPUs, summing to 5.3 min.", "Together these used 3.7 vCPU-hours.", "These runs were for 4 cuts of its faces together."]}}